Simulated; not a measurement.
{"formula": "C16H9ClO4", "space_group": "P-1", "property": "Bader charges", "method": {"name": "r²SCAN+rVV10, with Bader's analysis of the density", "program": "our DFT code", "known_error": "In our tests on over 100 crystals, our DFT code's and VASP's mean charges of an element differed by 0.01 e in the median, and by about 0.3 e at most, in perchlorates, where our DFT code's match a calculation with all the electrons."}, "notes": ["Sites are numbered by element in the order of the structure's list, and are given only where an element's atoms differ by 0.05 e or more.", "A Bader charge is not an oxidation state: in a salt it's usually smaller, and in an alloy it also counts how the atoms share the space.", "Our own script averages the atoms' charges, and gives any maximum of the density on a bond between two like atoms of a non-metal or metalloid to those atoms.", "The remaining notes are on the crystal's structure and ground state.", "In a crystal of molecules, the gap in r²SCAN+rVV10 was typically 35 to 45% narrower than by G₀W₀ in our tests."], "values": {"mean_charges_e": {"C": 0.26, "H": 0.09, "O": -1.2, "Cl": -0.24}, "charges_of_unlike_sites_e": {"C1": 0.02, "C2": 0.03, "C3": -0.02, "C4": 0.46, "C5": 0.01, "C6": 0.52, "C7": 1.59, "C8": -0.01, "C9": 0.0, "C10": 0.03, "C11": -0.04, "C12": -0.02, "C13": -0.01, "C14": 0.03, "C15": 0.03, "C16": 1.58, "H1": 0.08, "H2": 0.09, "H3": 0.14, "H4": 0.1, "H5": 0.09, "H6": 0.08, "H7": 0.1, "H8": 0.08, "H9": 0.06, "O1": -1.18, "O2": -1.22, "O3": -1.17, "O4": -1.22}, "mean_basin_volumes_Å3": {"C": 9.4, "H": 6.3, "O": 15.9, "Cl": 30.4}}, "structure": {"cell": {"a": 6.632, "b": 6.973, "c": 13.939, "alpha": 92.87, "beta": 93.61, "gamma": 108.43}, "sites": [["C", "2i", 0.0733, 0.1365, 0.3711], ["C", "2i", 0.0837, 0.2279, 0.4659], ["C", "2i", 0.0817, 0.4078, 0.6493], ["C", "2i", 0.1062, 0.7638, 0.4982], ["C", "2i", 0.1094, 0.6772, 0.4068], ["C", "2i", 0.1161, 0.9334, 0.6819], ["C", "2i", 0.1978, 0.9691, 0.8511], ["C", "2i", 0.2025, 0.3078, 0.921], ["C", "2i", 0.2299, 0.1195, 0.9334], ["C", "2i", 0.2278, 0.4457, -0.0009], ["C", "2i", 0.2743, 0.31, 0.525], ["C", "2i", 0.2734, 0.4013, 0.6153], ["C", "2i", 0.285, 0.0719, 0.0255], ["C", "2i", 0.2799, 0.3939, 0.0901], ["C", "2i", 0.3108, 0.2089, 0.1046], ["C", "2i", 0.3134, 0.9242, 0.6454], ["H", "2i", 0.0817, 0.4817, 0.7196], ["H", "2i", 0.1624, 0.3472, 0.85], ["H", "2i", 0.2161, 0.1194, 0.3428], ["H", "2i", 0.2094, 0.592, 0.9885], ["H", "2i", 0.2601, 0.6766, 0.3813], ["H", "2i", 0.3071, 0.9266, 0.0353], ["H", "2i", 0.357, 0.1729, 0.1756], ["H", "2i", 0.4209, 0.3011, 0.4978], ["H", "2i", 0.421, 0.4675, 0.6603], ["O", "2i", 0.1332, 0.0411, 0.7687], ["O", "2i", 0.2173, 0.803, 0.8526], ["O", "2i", 0.2963, 0.8408, 0.5527], ["O", "2i", 0.4889, 0.9856, 0.6885], ["Cl", "2i", 0.3114, 0.5703, 0.1867]], "relaxed_in": "r²SCAN+rVV10", "starting_structure": "a measured one from the Crystallography Open Database"}, "ground_state": {"method": "r²SCAN+rVV10", "program": "our DFT code", "energy_above_hull_meV_per_atom": 265, "magnetic_order": "none"}, "notes_on_the_results": {"notes": ["The remaining notes are on the crystal's structure and ground state.", "Its volume ends 7% smaller than in the measured structure from which it began. The calculation leaves out thermal and zero-point expansion."]}, "run_times": {"this_property": ["Our DFT code, r²SCAN+rVV10 single point with Bader charges (60 atoms, 72 k-points): 52 s on 16 vCPUs (Intel Xeon)."]}}